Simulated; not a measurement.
{"formula": "GdYO2S", "space_group": "P3m1", "property": "altermagnetism and spin splitting", "method": {"name": "r²SCAN", "program": "dft", "known_error": "Its classing of a given order agreed with a second analysis for all 137 antiferromagnets in our tests, so it is as sure as the calculated order and structure."}, "notes": ["These values belong to the calculated collinear order, which may well not be the real one, and another order would have others.", "The remaining notes are on the crystal's structure and ground state.", "The gap in r²SCAN is typically 20 to 30% too narrow, by our tests.", "r²SCAN can choose the wrong magnetic order, or give one to a crystal that really has none."], "values": {"is_altermagnet": false, "largest_spin_moment_within_a_sphere_μB": 6.85}, "structure": {"cell": {"a": 3.824, "c": 6.634}, "sites": [["Gd", "1a", 0, 0, 0], ["Y", "1b", "1/3", "2/3", 0.4353], ["O", "1a", 0, 0, 0.3495], ["O", "1b", "1/3", "2/3", 0.0916], ["S", "1c", "2/3", "1/3", 0.7151]], "relaxed_in": "r²SCAN", "starting_structure": "a calculated one from the Open Quantum Materials Database"}, "ground_state": {"method": "r²SCAN", "program": "dft", "energy_above_hull_meV_per_atom": 2, "magnetic_order": "antiferromagnetic"}, "notes_on_the_results": {"notes": ["In the calculated order, spins are opposed in 2/3 of the Gd–Gd pairs at 3.82 Å. The real crystal's pattern can be another.", "It isn't an altermagnet, since a translation takes one spin's atoms to the other's, which makes the two spins' bands the same at every k-point. None of the orders that were searched is one."]}}